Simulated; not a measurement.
{"formula": "AsN2H6", "space_group": "P-1", "property": "relaxed structure and formation energy", "method": {"name": "r²SCAN+rVV10", "program": "dft", "known_error": "On molecular and organic crystals with hydrogen in our tests, none with a Hubbard U, it put 14 formation energies 0.1 eV per atom below their measured enthalpies, and made volumes 5% too small, on average. Its competing phases and elements may have used any of our builds. Put on one zero, their energies agreed within 0.13 meV per atom in nine of ten, but about one magnetic run in fifty ended in another state."}, "notes": ["DFT took every step of the relaxation. No distortion of lower symmetry was looked for, except any that an order of spins or orbitals brings, so the crystal may be unstable against one.", "The hull is built from a list of measured and predicted phases of these elements, in the same method. Most of those were relaxed by a learned potential and then loosely by DFT, which in a few left the potential's cell as it was.", "The formation energy leaves out zero-point energy, which matters with so much hydrogen, and in our tests those of compounds rich in N–H bonds lay 0.06 to 0.19 eV per atom below their measured enthalpies.", "A label such as N1 counts that element's sites, in the structure's order.", "The formation energy is relative to grey As, N₂ molecules and H₂ molecules.", "Our list of phases has no other structure of this formula, so none was compared."], "caution": "Some of these results are doubtful; see the notes after them.", "structure": {"cell": {"a": 3.409, "b": 5.69, "c": 9.9, "alpha": 78.1, "beta": 86.8, "gamma": 89.9}, "sites": [["As", "2i", 0.2454, 0.1414, 0.4729], ["N", "2i", 0.3001, 0.3845, 0.8016], ["N", "2i", 0.6581, 0.8495, 0.8703], ["H", "2i", 0.0051, 0.3699, 0.8244], ["H", "2i", 0.0501, 0.1496, 0.1575], ["H", "2i", 0.5694, 1.0241, 0.8494], ["H", "2i", 0.3877, 0.5499, 0.8155], ["H", "2i", 0.3357, 0.3897, 0.6984], ["H", "2i", 0.6357, 0.7938, -0.0248]], "relaxed_in": "r²SCAN+rVV10", "before_relaxation": {"source": "a calculated one from the Alexandria database", "space_group": "P-1", "cell": {"a": 3.428, "b": 7.667, "c": 9.004, "alpha": 83.33, "beta": 87.55, "gamma": 80.3}, "sites": [["As", "2i", 0.2093, 0.1076, 0.4942], ["N", "2i", 0.3572, 0.4344, 0.7757], ["N", "2i", 0.4683, 0.7893, 0.9096], ["H", "2i", 0.0715, 0.4107, 0.7901], ["H", "2i", 0.2389, 0.2176, 0.1221], ["H", "2i", 0.3545, 0.9218, 0.9052], ["H", "2i", 0.358, 0.5608, 0.8044], ["H", "2i", 0.4182, 0.4381, 0.6634], ["H", "2i", 0.4676, 0.7369, 0.0206]]}}, "values": {"formation_energy_eV_per_atom": -0.261, "energy_above_hull_meV_per_atom": 63, "cohesive_energy_eV_per_atom": 3.22, "band_gap_eV": 0.35, "gap_is_direct": false, "least_direct_gap_eV": 0.36, "density_g_per_cm3": 1.93, "volume_Å3_per_atom": 10.42, "magnetic_order": "none", "dimensions_of_bonding": 1, "is_polar": false, "nearest_neighbours_Å": {"N–H": 1.02, "As–As": 2.29}, "neighbours": {"As": "2 As at 2.29 and 2.37 Å (94° apart)", "N1 and N2": "3 H at 1.02 to 1.03 Å", "H1, H2 and H6": "1 N at 1.02 Å, facing 1 N at 2.26 to 2.45 Å (N–H···N 158 to 167°)", "H3 and H4": "1 N at 1.02 to 1.03 Å, facing 1 N at 2.12 to 2.22 Å (N–H···N 168 to 173°)", "H5": "1 N at 1.02 Å"}, "lowest_mixture_of_other_formulas": [{"formula": "NH3", "space_group": "P2_13", "share_of_atoms": 0.889, "formation_energy_eV_per_atom": -0.365, "structure_is_from": "the Materials Project"}, {"formula": "As", "share_of_atoms": 0.111}], "energy_above_that_mixture_meV_per_atom": 63}, "notes_on_the_results": {"notes": ["With a gap as narrow as this crystal's, r²SCAN+rVV10 can put the wrong valley lowest, as it does in Ge.", "The crystal's relaxation moved far from the starting structure.", "The strongest bonds, judged by their lengths, form chains and separate NH₃ groups, and the shortest contact between those is N–H at 2.12 Å. That joins two of one kind of part, and not parts of different kinds. Between atoms other than H it is N–N at 3.13 Å.", "No moments survive from a start with parallel spins.", "The band gap is indirect, from the zone-boundary point k = (0.5, 0, 0) to the zone-boundary point k = (0.5, 0.5, 0.5). The least direct gap lies at the zone-boundary point k = (0.5, 0.5, 0.5). Here k is in the reciprocal axes of the conventional cell.", "In r²SCAN+rVV10, a gap as narrow as this crystal's is often half the real one, or less."]}, "run_times": {"relaxation_and_ground_state": ["The learned potential PET-MAD, first guess at the structure, which DFT may not use (18 atoms): 24 s on 4 vCPUs (AMD EPYC).", "r²SCAN+rVV10 single point, 3 runs (18 atoms, spin-polarised): from 9 s (60 k-points, light settings) to 14 s (48 k-points) on 16 vCPUs (Intel Xeon), summing to 33 s.", "r²SCAN+rVV10 single point (18 atoms, 60 k-points, light settings): 13 s on 4 vCPUs (Intel Xeon).", "r²SCAN+rVV10 relaxation, 8 runs (18 atoms): from 9 s (60 k-points, 3 steps) to 2.1 min (198 k-points, 15 steps) on 16 vCPUs (Intel Xeon), summing to 4.4 min.", "r²SCAN+rVV10 single point with band energies, 2 runs (18 atoms, 140 k-points): 19 s (bands at 30 k-points) and 21 s (bands at 355 k-points) on 16 vCPUs (Intel Xeon).", "Together these used 92 vCPU-minutes."]}}